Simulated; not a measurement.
{"formula": "MnNiRhIn", "space_group": "F-43m", "property": "magnetic ground state among collinear orders", "method": {"name": "r²SCAN", "program": "dft", "known_error": "On metals of V to Ni other than oxides and halides in our tests, it told rightly whether a magnet has a net moment or is an antiferromagnet in 82 of 96, made strong magnets' net moments 14% too large on average, and gave moments to 13 of 22 that have no magnetic order. Its competing phases and elements may have used any of our builds. Put on one zero, their energies agreed within 0.13 meV per atom in nine of ten, but about one magnetic run in fifty ended in another state."}, "notes": ["The moments are spins alone, and a site's is that within a sphere whose radius is about 0.4 of its atom's shortest bond.", "The polarisation is averaged over about 0.1 eV.", "Moments that are too large can reverse the polarisation's sign, as they do in iron.", "In our tests r²SCAN made most magnetic metals' net moments too large, a few by over half. A weak moment can be several times too large, and even a large one may not be real."], "caution": "Some of these results are doubtful; see the notes after them.", "structure": {"cell": {"a": 6.161}, "sites": [["Mn", "4a", 0, 0, 0], ["Ni", "4c", 0.25, 0.25, 0.25], ["Rh", "4d", 0.75, 0.75, 0.75], ["In", "4b", 0.5, 0.5, 0.5]], "relaxed_in": "r²SCAN", "starting_structure": "a calculated one from the Open Quantum Materials Database"}, "values": {"magnetic_order": "ferromagnetic", "kind_of_order_is_decided_in_this_method": true, "net_moment_μB_per_formula_unit": 5.04, "magnetisation_T": 1.0, "site_moments_μB": {"Mn": 3.94, "Ni": 0.7, "Rh": 0.47}, "spin_polarisation_at_fermi_level_percent": 38, "list_of_orders": [{"order": "parallel spins", "energy_meV_per_magnetic_atom": 0}, {"order": "spins opposed in 1/4 of the Mn–Mn pairs at 4.36 Å and half at 6.16 Å", "energy_meV_per_magnetic_atom": 57}, {"order": "spins opposed in 2/3 of the Mn–Mn pairs at 4.36 Å and none at 6.16 Å", "energy_meV_per_magnetic_atom": 71}, {"order": "spins opposed in half of the Mn–Mn pairs at 4.36 Å and all at 6.16 Å", "energy_meV_per_magnetic_atom": 74}]}, "ground_state": {"method": "r²SCAN", "program": "dft", "energy_above_hull_meV_per_atom": 40}, "notes_on_the_results": {"notes": ["By their coarse meshes of k-points, the list's energies can be several meV off.", "This is the lowest state found from six collinear starts. The list's distances and energies, per Mn or Ni atom, are from rougher runs with fewer k-points, on the structure relaxed from parallel spins. One opposed order ends in a cell of another shape, which differs from this one by a strain of up to 10%, and lies 25 meV per Mn or Ni atom above this state. That isn't a coupling of the spins. An order that turns over less often, as with two layers up and two down, or unevenly, as with one spin in four, lies closer to parallel spins, at +57 meV per Mn or Ni atom in the rougher runs, but isn't counted as the best other state. The list leaves out further states, from +81 up."]}}